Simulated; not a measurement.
{"formula": "YBO2Se", "space_group": "Cmc2_1", "property": "self-trapping of a carrier as a small polaron", "of": {"carrier": "electron"}, "method": {"name": "r²SCAN supercell at one k-point, searched from several distortions in PBEsol, with the carrier's self-interaction avoided by taking its energy from an orbital of the distorted, neutral cell and its forces from a run with a twentieth of it", "program": "VASP 6.6.1, with our DFT code for the permittivities", "known_error": "In 34 cases in oxides and halides, of which only three were free holes, it agreed with measurement on whether a carrier traps itself."}, "notes": ["A starting distortion around a single atom was calculated for Y, and for no other element.", "Only a few of the crystal's bonds and sites were distorted, so a trap elsewhere isn't ruled out.", "The remaining notes are on the crystal's structure and ground state.", "The gap in r²SCAN is typically 20 to 30% too narrow, by our tests."], "values": {"trapping_energy_eV": 0.0}, "structure": {"cell": {"a": 5.635, "b": 16.49, "c": 4.18}, "sites": [["Y", "4a", 0, 0.1805, 0], ["B", "4a", 0, 0.0403, 0.4118], ["O", "4a", 0, 0.0315, 0.0808], ["O", "4a", 0, 0.116, 0.5155], ["Se", "4a", 0, 0.31, 0.5076]], "relaxed_in": "r²SCAN", "starting_structure": "a calculated one from the Open Quantum Materials Database"}, "ground_state": {"method": "r²SCAN", "program": "our DFT code", "energy_above_hull_meV_per_atom": 0, "magnetic_order": "none"}, "notes_on_the_results": {"notes": ["The supercell has 50 atoms, and its images lie 9.7 Å apart. In that cell, at one mean-value k-point, away from Γ, VASP relaxed two starting distortions with PBEsol, in which none bound the electron, and then the likeliest of them with r²SCAN. In r²SCAN, at that k-point, the undistorted cell's lowest empty orbital is 83% on Y and 10% on Se, counting only what lies within spheres about the atoms, which would miss much of it if it is s-like.", "No self-trapped electron was found. From the likeliest starting structure it spread too far to count as localised in both functionals, even when the forces that it exerts on the atoms were artificially increased. So the trapping energy is given as 0. A large polaron, wider than the cell, isn't ruled out."]}, "run_times": {"this_property": ["Our DFT code, r²SCAN single point (10 atoms, 48 k-points): 8 s on 4 vCPUs (AMD EPYC).", "Our DFT code, r²SCAN DFPT Γ-point phonons, permittivity and Born charges with their ground state (10 atoms, 48 k-points, further k-points of its own for the field's response): 30 s on 16 vCPUs (AMD EPYC).", "pydefect, finite-size charge corrections: 3 s on 4 vCPUs (Intel Xeon)."]}}